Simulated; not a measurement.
{"formula": "NpHfN2Te", "space_group": "P2_1/m", "property": "Mössbauer parameters", "of": {"nucleus": "237Np"}, "method": {"name": "r²SCAN", "program": "dft", "known_error": "In our tests its isomer shifts missed 6 measured ones by 6 mm/s on average, of a range of 92."}, "notes": ["The parameters are for atoms at rest. They are calculated with harder PAW data than usual. Velocities are for the γ ray of 59.54 keV. The coupling is eQVzz, for the ground level's tabulated quadrupole moment Q of +3886 mb (Stone, IAEA, INDC(NDS)-0833, 2021).", "The isomer shift is against NpAl₂, from the density at the nucleus by a straight line that is fitted to the measured shifts of 6 sites. So few sites, of which only one is in a metal, make the known error itself unsure. The one of Np(VI) was missed by 16 mm/s when it was left out of the fit. We haven't compared this nucleus's calculated couplings with measured ones.", "Spin–orbit coupling is left out, which can move the gradients at and beside Np, Hf and Te. In our tests it moved some heavy elements' by next to nothing, and Bi's in Bi₂Se₃ by over half.", "The gradients are those of the magnetic state, whose order, uneven filling of the orbitals or slight distortion can give a site a gradient or an asymmetry that the structure's symmetry forbids.", "The remaining notes are on the crystal's structure and ground state.", "A partly filled 5f shell has several states in r²SCAN, and a calculation can end in one that is up to 0.1 eV per atom above the lowest, with another gap and another ranking of the magnetic orders.", "The ground state's moments on neptunium are the spins alone, without the orbital moments that spin–orbit coupling brings. The real moments on neptunium, and their order, may be quite different, or they may vanish.", "r²SCAN puts the filled 5f levels of neptunium too high and the empty ones too low, so the real gap may be much wider than r²SCAN's.", "r²SCAN can choose the wrong magnetic order, or give one to a crystal that really has none."], "caution": "The crystal's structure or ground state is in some doubt; see the notes after the results.", "values": {"sites": {"Np": {"isomer_shift_mm_per_s": -9, "quadrupole_coupling_mm_per_s": null}}}, "structure": {"cell": {"a": 6.811, "b": 4.025, "c": 7.537, "beta": 109.03}, "sites": [["Np", "2e", 0.1746, 0.25, 0.4296], ["Hf", "2e", 0.1354, 0.25, 0.9149], ["N", "2e", 0.9762, 0.25, 0.62], ["N", "2e", 0.9854, 0.25, 0.1158], ["Te", "2e", 0.5364, 0.25, 0.2339]], "relaxed_in": "r²SCAN", "starting_structure": "a calculated one from the Alexandria database"}, "ground_state": {"method": "r²SCAN", "program": "dft", "energy_above_hull_meV_per_atom": 30, "magnetic_order": "antiferromagnetic"}, "notes_on_the_results": {"notes": ["At Np the calculation gives a quadrupole coupling eQVzz of +52.95 mm/s, from Vzz = +27.1 at 64° to its shortest bond (to N) and η = 0.14, with Vzz in 10²¹ V/m².", "No quadrupole coupling is given as a value, since the f shell may be partly filled, and this calculation can't be relied on for which of its orbitals are filled.", "No hyperfine field is given, since at Np it usually comes mostly from the 5f electrons' orbital moment, which needs spin–orbit coupling.", "The remaining notes are on the crystal's structure and ground state.", "In its magnetic order, a distortion strains the crystal by up to 0.4%, which is averaged out in the structure that is given.", "The ground state's band edges weren't searched for again with spin–orbit coupling, so its gap with that may be too wide."]}, "run_times": {"this_property": ["r²SCAN single point with electric field gradients (20 atoms, 120 k-points, spin-polarised, 800 eV cutoff): 8.6 min on 16 vCPUs (Intel Xeon)."]}}